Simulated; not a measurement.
{"formula": "Ni2O3", "space_group": "Ia-3", "property": "magnetic ground state among collinear orders", "method": {"name": "r²SCAN+U (U = 2.4 eV on Ni)", "program": "dft", "known_error": "On oxides and halides with a U in our tests, it told rightly whether a magnet has a net moment or is an antiferromagnet in 158 of 184, missed measured ordered moments by 0.3 μB on average, and gave an order to 10 of 11 that really have none. Its competing phases and elements may have used any of our builds. Put on one zero, their energies agreed within 0.13 meV per atom in nine of ten, but about one magnetic run in fifty ended in another state."}, "notes": ["The moments are spins alone, and a site's is that within a sphere whose radius is about 0.4 of its atom's shortest bond.", "A label such as Ni1 counts that element's sites, in the structure's order.", "The polarisation is averaged over about 0.1 eV."], "caution": "Some of these results are doubtful; see the notes after them.", "structure": {"cell": {"a": 9.108}, "sites": [["Ni", "8a", 0, 0, 0], ["Ni", "24d", 0.2865, 0, 0.25], ["O", "48e", 0.0886, 0.1341, 0.6414]], "relaxed_in": "r²SCAN+U (U = 2.4 eV on Ni)", "starting_structure": "a guess, made by putting other elements into another crystal's structure, and relaxing or resizing it with learned potentials"}, "values": {"magnetic_order": "ferromagnetic", "kind_of_order_is_decided_in_this_method": true, "net_moment_μB_per_formula_unit": 2.0, "magnetisation_T": 0.49, "site_moments_μB": {"Ni1": 1.18, "Ni2": 1.14, "O": -0.14}, "spin_polarisation_at_fermi_level_percent": 100, "whole_band_gap_of_the_insulating_spin_eV": 2.79, "list_of_orders": [{"order": "parallel spins", "energy_meV_per_magnetic_atom": 0}, {"order": "spins opposed in 1/3 of the Ni1–Ni2 pairs at 2.99 Å", "energy_meV_per_magnetic_atom": 33}, {"order": "spins opposed in 1/4 of the Ni1–Ni2 pairs at 2.99 Å", "energy_meV_per_magnetic_atom": 44}, {"order": "spins opposed in 1/6 of the Ni1–Ni2 pairs at 2.99 Å", "energy_meV_per_magnetic_atom": 53}, {"order": "spins opposed in all of the Ni1–Ni2 pairs at 2.99 Å", "energy_meV_per_magnetic_atom": 95}]}, "ground_state": {"method": "r²SCAN+U", "program": "dft", "energy_above_hull_meV_per_atom": 81}, "notes_on_the_results": {"notes": ["By their coarse meshes of k-points, the list's energies can be several meV off.", "Another structure of this formula, one built by analogy with a form of Fe₂O₃, in space group R-3c, lies 25 meV per atom below the crystal.", "This is the lowest state found from 12 collinear starts. The list's distances and energies, per Ni, are from rougher runs with fewer k-points, on the structure relaxed from parallel spins. With the two compared states relaxed and with the full k-points, the best other state lies 28 meV per Ni higher. The list leaves out further states, from +54 up.", "The Ni ions lie on a symmetry axis and, by a rough count from the net moment, may have their d level partly filled, and no run started from a Jahn–Teller distortion that alternates from ion to ion. So r²SCAN+U could have missed a gap that needs such a distortion, or an order of the orbitals or charges.", "The electrons with a U may settle in several states, and this is the lowest that a search found in this cell.", "It is a half-metal, with its gap in the minority spin.", "The crystal comes out as a metal with its U, which suits insulators: a U favours moments, and an order of charges or orbitals that would open a gap can be missed."]}}